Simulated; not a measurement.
{"formula": "Hf2Co3CuAl2", "space_group": "P3m1", "property": "magnetic ground state among collinear orders", "method": {"name": "r²SCAN", "program": "dft", "known_error": "On metals of V to Ni other than oxides and halides in our tests, it told rightly whether a magnet has a net moment or is an antiferromagnet in 82 of 96, made strong magnets' net moments 14% too large on average, and gave moments to 13 of 22 that have no magnetic order. Its competing phases and elements may have used any of our builds. Put on one zero, their energies agreed within 0.13 meV per atom in nine of ten, but about one magnetic run in fifty ended in another state."}, "notes": ["The moments are spins alone, and a site's is that within a sphere whose radius is about 0.4 of its atom's shortest bond.", "A label such as Hf2 counts that element's sites, in the structure's order.", "The values with spin–orbit coupling rest on a further run, with no atom moved and the spins started along c. All the others leave it out.", "r²SCAN puts the magnetic metals Cr, Fe and Co too low in energy beside many of their compounds, so one that has been made can seem unstable, most of all where that element is among its competing phases.", "Plain r²SCAN's moments in the antiferromagnetic metals that we tested were about right where the measured ones are large, but 1 to 2 μB too high where those are about 2 μB or less. Plain r²SCAN also gives moments, small or large, to many metals that have no magnetic order."], "caution": "Some of these results are doubtful; see the notes after them.", "structure": {"cell": {"a": 4.133, "c": 7.885}, "sites": [["Hf", "1a", 0, 0, 0], ["Hf", "1b", "1/3", "2/3", 0.4832], ["Co", "1a", 0, 0, 0.3411], ["Co", "1a", 0, 0, 0.6444], ["Co", "1b", "1/3", "2/3", 0.1488], ["Cu", "1b", "1/3", "2/3", 0.8265], ["Al", "1c", "2/3", "1/3", 0.2348], ["Al", "1c", "2/3", "1/3", 0.7317]], "relaxed_in": "r²SCAN", "starting_structure": "a calculated one from the Open Quantum Materials Database"}, "values": {"magnetic_order": "antiferromagnetic", "kind_of_order_is_decided_in_this_method": true, "net_moment_μB_per_formula_unit": 0.0, "site_moments_μB": {"Hf2": [0.05, -0.05], "Co1": [1.25, -1.25], "Co2": [1.32, -1.32], "Co3": [0.99, -0.99]}, "with_spin_orbit": {"sizes_of_spin_moments_μB": {"Co": {"from": 0.98, "to": 1.31}}}, "without_it_on_the_same_k_points": {"sizes_of_spin_moments_μB": {"Co": {"from": 1.0, "to": 1.32}}}, "list_of_orders": [{"order": "the ground state's order (spins opposed in none of the Co1–Co2 pairs at 2.42 Å, 1/3 of the Co1–Co3 pairs at 2.82 Å, 1/3 of the Co2–Co3 pairs at 4.60 Å and 2/3 at 4.62 Å)", "energy_meV_per_magnetic_atom": -36}, {"order": "spins opposed in none of the Co1–Co2 pairs at 2.42 Å, 1/3 of the Co1–Co3 pairs at 2.82 Å, 1/3 of the Co2–Co3 pairs at 4.60 Å and 1/3 at 4.62 Å", "energy_meV_per_magnetic_atom": -30}, {"order": "spins opposed in none of the Co1–Co2 pairs at 2.42 Å, 2/3 of the Co1–Co3 pairs at 2.82 Å, 2/3 of the Co2–Co3 pairs at 4.60 Å and 1/3 at 4.62 Å", "energy_meV_per_magnetic_atom": -25}, {"order": "spins opposed in none of the Co1–Co2 pairs at 2.42 Å, all of the Co1–Co3 pairs at 2.82 Å, all of the Co2–Co3 pairs at 4.60 Å and all at 4.62 Å", "energy_meV_per_magnetic_atom": 0}, {"order": "spins opposed in all of the Co1–Co2 pairs at 2.42 Å, all of the Co1–Co3 pairs at 2.82 Å, none of the Co2–Co3 pairs at 4.60 Å and all at 4.62 Å", "energy_meV_per_magnetic_atom": 39}]}, "ground_state": {"method": "r²SCAN", "program": "dft", "energy_above_hull_meV_per_atom": 130}, "notes_on_the_results": {"notes": ["By their coarse meshes of k-points, the list's energies can be several meV off.", "Spins are parallel out to 2.39 Å, and opposed in 1/3 of the Co1–Co3 pairs at 2.83 Å.", "This is the lowest state found from 17 collinear starts. The list's distances and energies, per Co, are from rougher runs with fewer k-points, on the structure relaxed from parallel spins. With the two compared states relaxed and with the full k-points, this state lies 41 meV per Co below the state that parallel spins led to. Some spins of a parallel start turned over by themselves, so there is no relaxed parallel state to compare with. The list leaves out further states, from −22 up."]}}